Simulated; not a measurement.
{"formula": "Ca3Si2O7", "space_group": "P2_1/c", "property": "infrared spectrum", "method": {"name": "r²SCAN, from the harmonic vibrations at Γ and the Born charges", "program": "dft", "known_error": "In our tests of r²SCAN on 200 measured infrared and Raman lines of 41 crystals, half of the frequencies were within 1.6% and nine in ten within 7%, soft ones worst, but no intensity was compared with a measurement."}, "notes": ["By symmetry, the optical modes are 36Ag + 36Bg, seen in Raman spectra alone; and 35Au + 34Bu, seen in infrared spectra alone.", "The lines are at their harmonic, transverse frequencies. Stability away from Γ wasn't calculated. Only some are described one by one, mostly the strongest. Intensities are areas, averaged over directions and for a mole of the formula as it's written. A relative one has the largest as 100, and is null where symmetry forbids the line. Brackets give the direction of the field that is absorbed. Only the main shares of the kinetic energy are given. A line with no motion named may still stretch bonds.", "The remaining notes are on the crystal's structure and ground state.", "The gap in r²SCAN is typically 20 to 30% too narrow, by our tests."], "structure": {"cell": {"a": 7.859, "b": 8.89, "c": 10.56, "beta": 119.5}, "sites": [["Ca", "4e", 0.2094, 0.0751, 0.1684], ["Ca", "4e", 0.285, 0.0929, 0.8411], ["Ca", "4e", 0.2896, 0.5587, 0.0089], ["Si", "4e", 0.0161, 0.2156, 0.4102], ["Si", "4e", 0.4324, 0.734, 0.296], ["O", "4e", 0.0266, 0.1036, 0.9015], ["O", "4e", 0.0671, 0.163, 0.5729], ["O", "4e", 0.1568, 0.1415, 0.3569], ["O", "4e", 0.21, 0.6542, 0.2029], ["O", "4e", 0.4213, 0.6021, 0.857], ["O", "4e", 0.451, 0.1021, 0.089], ["O", "4e", 0.4924, 0.2391, 0.3217]], "relaxed_in": "r²SCAN", "starting_structure": "a measured one from the Crystallography Open Database"}, "values": {"infrared_active_lines": 69, "strongest_line_cm-1": 957, "its_intensity_km_per_mol": 1065, "total_intensity_km_per_mol": 7605, "highest_polar_longitudinal_frequency_cm-1": 1057, "lines": [{"frequency_cm-1": 62, "symmetry": "Au (∥ b)", "relative_intensity": 0, "raman_active": false, "kinetic_energy": "O 57%, Ca 38%"}, {"frequency_cm-1": 210, "symmetry": "Bu (⊥ b)", "relative_intensity": 20, "raman_active": false, "kinetic_energy": "Ca 56%, O 41%"}, {"frequency_cm-1": 459, "symmetry": "Bu (⊥ b)", "relative_intensity": 50, "raman_active": false, "kinetic_energy": "O 68%, Si 31%", "motion": "bends Si₂O₇ groups"}, {"frequency_cm-1": 847, "symmetry": "Bu (⊥ b)", "relative_intensity": 48, "raman_active": false, "kinetic_energy": "O 85%, Si 15%", "motion": "stretches Si–O"}, {"frequency_cm-1": 937, "symmetry": "Bu (⊥ b)", "relative_intensity": 26, "raman_active": false, "kinetic_energy": "O 71%, Si 29%", "motion": "stretches Si–O antisymmetrically"}, {"frequency_cm-1": 948, "symmetry": "Bu (⊥ b)", "relative_intensity": 35, "raman_active": false, "kinetic_energy": "O 71%, Si 29%", "motion": "stretches Si–O antisymmetrically"}, {"frequency_cm-1": 957, "symmetry": "Bu (⊥ b)", "relative_intensity": 100, "raman_active": false, "kinetic_energy": "O 59%, Si 41%", "motion": "stretches Si–O antisymmetrically"}, {"frequency_cm-1": 963, "symmetry": "Au (∥ b)", "relative_intensity": 22, "raman_active": false, "kinetic_energy": "O 60%, Si 39%", "motion": "stretches Si–O antisymmetrically"}, {"frequency_cm-1": 984, "symmetry": "Au (∥ b)", "relative_intensity": 54, "raman_active": false, "kinetic_energy": "O 58%, Si 42%", "motion": "stretches Si–O antisymmetrically"}, {"frequency_cm-1": 1050, "symmetry": "Bg", "relative_intensity": null, "raman_active": true, "kinetic_energy": "O 54%, Si 46%", "motion": "stretches Si–O antisymmetrically"}], "all_absorbing_lines_cm-1": [62, 107, 125, 130, 131, 132, 146, 148, 153, 156, 168, 173, 175, 183, 185, 188, 204, 210, 229, 232, 234, 246, 251, 253, 259, 265, 266, 282, 285, 287, 294, 311, 322, 323, 331, 346, 351, 362, 365, 416, 416, 451, 452, 459, 466, 474, 509, 523, 524, 528, 533, 553, 555, 654, 683, 847, 847, 909, 914, 937, 943, 948, 956, 957, 963, 982, 984, 998, 1002], "their_relative_intensities": [0, 9, 1, 2, 2, 0, 0, 3, 0, 2, 0, 1, 0, 6, 4, 0, 10, 20, 15, 6, 3, 19, 2, 2, 19, 0, 18, 14, 3, 12, 13, 1, 10, 14, 0, 3, 1, 0, 1, 1, 9, 11, 3, 50, 0, 1, 1, 15, 0, 14, 5, 3, 3, 9, 0, 48, 2, 11, 15, 26, 15, 35, 13, 100, 22, 17, 54, 8, 2]}, "ground_state": {"method": "r²SCAN", "program": "dft", "energy_above_hull_meV_per_atom": 5, "magnetic_order": "none"}, "notes_on_the_results": {"notes": ["The Born charges, as means over directions and each element's atoms, are 2.37 for Ca, 2.91 for Si and −1.85 for O."]}, "run_times": {"this_property": ["r²SCAN DFPT Γ-point phonons, permittivity and Born charges with their ground state (48 atoms, 16 k-points): 25 min on 16 vCPUs (AMD EPYC)."]}}